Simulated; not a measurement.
{"formula": "Rb4Au2BrCl", "space_group": "P2/m", "property": "band gap", "method": {"name": "HSE06, without phonons or spin–orbit coupling, but for the values that name the coupling", "program": "dft", "known_error": "In our tests on 150 semiconductors to which it gave 1 to 4 eV, HSE06 missed the measured gap by 0.3 eV on average, and was up to about 1 eV too narrow in ionic ones."}, "notes": ["HSE06's band edges were sought on its k-mesh, at points where the ground state's bands lie at or near their edges, and where its own levels pointed to a narrower gap. So a place that symmetry doesn't fix is usually taken from those bands, and is only rough.", "The change that spin–orbit coupling makes to the gap is from HSE06 made self-consistent with it.", "Coordinates of k are in the reciprocal axes of the conventional cell."], "structure": {"cell": {"a": 8.243, "b": 4.756, "c": 8.399, "beta": 109.07}, "sites": [["Rb", "2m", 0.254, 0, 0.7433], ["Rb", "2n", 0.2597, 0.5, 0.261], ["Au", "1a", 0, 0, 0], ["Au", "1e", 0.5, 0.5, 0], ["Br", "1f", 0, 0.5, 0.5], ["Cl", "1g", 0.5, 0, 0.5]], "relaxed_in": "r²SCAN+rVV10", "starting_structure": "a calculated one from the Alexandria database"}, "values": {"band_gap_eV": 3.26, "gap_type": "indirect", "valence_top_at": "near k = (0, 0.36, 0.5)", "conduction_bottom_at": "zone-boundary point k = (0, 0, 0.5)", "least_direct_gap_eV": 3.36, "least_direct_gap_at": "zone-boundary point k = (0, 0, 0.5)", "band_gap_with_spin_orbit_eV": 3.24, "least_direct_gap_with_spin_orbit_eV": 3.34}, "ground_state": {"method": "r²SCAN+rVV10", "program": "dft", "energy_above_hull_meV_per_atom": 65, "band_gap_eV": 3.03, "band_gap_with_spin_orbit_eV": 2.99, "magnetic_order": "none"}, "run_times": {"this_property": ["HSE06 single point with band energies, 2 runs (8 atoms): 5 s (16 k-points, bands at 4 k-points) and 5 s (12 k-points, bands at 3 k-points) on 16 vCPUs (AMD EPYC).", "HSE06+SOC single point with band energies (8 atoms, 12 k-points, bands at 3 k-points): 56 s on 16 vCPUs (Intel Xeon).", "Together these used 18 vCPU-minutes."]}}